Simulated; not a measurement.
{"formula": "Cs2UO2(P2O7)", "space_group": "Pmmn", "property": "band gap", "method": {"name": "HSE06, without phonons or spin–orbit coupling, but for the values that name the coupling", "program": "dft", "known_error": ""}, "notes": ["The change that spin–orbit coupling makes to the gap is from HSE06 made self-consistent with it.", "HSE06's band edges weren't searched for again with the coupling, so its gap with that may really be narrower.", "Coordinates of k are in the reciprocal axes of the conventional cell."], "caution": "The crystal's structure or ground state is in some doubt; see the notes after the results.", "structure": {"origin_choice": 2, "cell": {"a": 12.691, "b": 12.835, "c": 6.192}, "sites": [["Cs", "4e", 0.25, 0.0737, 0.4832], ["Cs", "4f", 0.5719, 0.25, 0.4926], ["U", "4c", 0, 0, 0], ["P", "4e", 0.25, 0.6328, 0.9938], ["P", "4f", 0.1313, 0.25, 0.9879], ["O", "2a", 0.25, 0.25, 0.0862], ["O", "2b", 0.25, 0.75, 0.0909], ["O", "4e", 0.25, 0.6331, 0.754], ["O", "4f", 0.1325, 0.25, 0.7483], ["O", "8g", 0.0453, 0.0118, 0.7274], ["O", "8g", 0.0811, 0.1535, 0.0942], ["O", "8g", 0.1515, 0.5849, 0.1004]], "relaxed_in": "r²SCAN", "starting_structure": "a calculated one from the Materials Project"}, "values": {"band_gap_eV": 4.36, "gap_type": "direct", "valence_top_at": "Γ", "conduction_bottom_at": "Γ", "least_direct_gap_eV": 4.36, "band_gap_with_spin_orbit_eV": 4.15, "least_direct_gap_with_spin_orbit_eV": 4.15}, "ground_state": {"method": "r²SCAN", "program": "dft", "energy_above_hull_meV_per_atom": 0, "band_gap_eV": 2.53, "band_gap_with_spin_orbit_eV": 2.32, "magnetic_order": "none"}, "notes_on_the_results": {"notes": ["The conduction bands are as low at the zone-boundary point k = (0, 0, 0.5), to within 0.01 eV.", "A uranyl group also absorbs light from about 2.5 eV (Skrodzki et al., 2018, Sci. Rep. 8, 11629), by an excitation within the group, which a band gap leaves out.", "The remaining notes are on the crystal's structure and ground state.", "The ground state's band edges weren't searched for again with spin–orbit coupling, so its gap with that may be too wide."]}, "run_times": {"this_property": ["HSE06 single point with band energies (56 atoms, 6 k-points, bands at 6 k-points): 6.8 min on 32 vCPUs (AMD EPYC).", "HSE06 single point (56 atoms, 4 k-points): 1.8 min on 32 vCPUs (AMD EPYC).", "HSE06+SOC single point (56 atoms, 4 k-points): 33 min on 32 vCPUs (AMD EPYC).", "Together these used 22 vCPU-hours."]}}